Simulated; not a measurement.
{"formula": "LaBi3Mn8O20", "space_group": "Pm", "property": "magnetic ground state among collinear orders", "method": {"name": "r²SCAN+U (U = 1.7 eV on Mn)", "program": "dft", "known_error": "On oxides and halides with a U in our tests, it told rightly whether a magnet has a net moment or is an antiferromagnet in 158 of 184, missed measured ordered moments by 0.3 μB on average, and gave an order to 10 of 11 that really have none. Its competing phases and elements may have used any of our builds. Put on one zero, their energies agreed within 0.13 meV per atom in nine of ten, but about one magnetic run in fifty ended in another state."}, "notes": ["The moments are spins alone, and a site's is that within a sphere whose radius is about 0.4 of its atom's shortest bond.", "A label such as Mn1 counts that element's sites, in the structure's order.", "The values with spin–orbit coupling rest on a further run, with no atom moved and the spins started along c. All the others leave it out.", "In our tests on oxides, the gap in r²SCAN with a U missed measured ones by 0.5 eV on average, and was about as often too wide as too narrow."], "caution": "Some of these results are doubtful; see the notes after them.", "values": {"magnetic_order": "antiferromagnetic", "kind_of_order_is_decided_in_this_method": true, "net_moment_μB_per_formula_unit": 0.0, "site_moments_μB": {"Mn1": [3.28, -3.28], "Mn2": [3.3, -3.3], "Mn3": [3.3, -3.3], "Mn4": [3.31, -3.31], "Mn5": [2.64, -2.64], "Mn6": [2.63, -2.63], "O3": [0.04, -0.04]}, "with_spin_orbit": {"sizes_of_spin_moments_μB": {"Mn": {"from": 2.63, "to": 3.31}}}, "without_it_on_the_same_k_points": {"sizes_of_spin_moments_μB": {"Mn": {"from": 2.63, "to": 3.31}}}, "list_of_orders": [{"order": "spins opposed in none of the Mn6–Mn6 pairs at 2.78 Å, all of the Mn1–Mn2 pairs at 2.93 Å, all of the Mn1–Mn5 pairs at 3.36 Å, none of the Mn2–Mn5 pairs at 3.40 Å, none of the Mn3–Mn5 pairs at 3.59 Å, none of the Mn2–Mn6 pairs at 3.63 Å and none of the Mn4–Mn5 pairs at 3.65 Å", "energy_meV_per_magnetic_atom": -3.0}, {"order": "spins opposed in none of the Mn6–Mn6 pairs at 2.78 Å, all of the Mn1–Mn2 pairs at 2.93 Å, all of the Mn1–Mn5 pairs at 3.36 Å, all of the Mn2–Mn5 pairs at 3.40 Å, none of the Mn3–Mn5 pairs at 3.59 Å, none of the Mn2–Mn6 pairs at 3.63 Å and none of the Mn4–Mn5 pairs at 3.65 Å", "energy_meV_per_magnetic_atom": -2.7}, {"order": "spins opposed in none of the Mn6–Mn6 pairs at 2.78 Å, all of the Mn1–Mn2 pairs at 2.93 Å, none of the Mn1–Mn5 pairs at 3.36 Å, none of the Mn2–Mn5 pairs at 3.40 Å, all of the Mn3–Mn5 pairs at 3.59 Å, none of the Mn2–Mn6 pairs at 3.63 Å and all of the Mn4–Mn5 pairs at 3.65 Å", "energy_meV_per_magnetic_atom": -2.0}, {"order": "the ground state's order (spins opposed in none of the Mn6–Mn6 pairs at 2.78 Å, all of the Mn1–Mn2 pairs at 2.93 Å, none of the Mn1–Mn5 pairs at 3.36 Å, none of the Mn2–Mn5 pairs at 3.40 Å, none of the Mn3–Mn5 pairs at 3.59 Å, all of the Mn2–Mn6 pairs at 3.63 Å and all of the Mn4–Mn5 pairs at 3.65 Å)", "energy_meV_per_magnetic_atom": -2.0}, {"order": "parallel spins", "energy_meV_per_magnetic_atom": 0}, {"order": "spins opposed in all of the Mn6–Mn6 pairs at 2.78 Å, all of the Mn1–Mn2 pairs at 2.93 Å, all of the Mn1–Mn5 pairs at 3.36 Å, none of the Mn2–Mn5 pairs at 3.40 Å, none of the Mn3–Mn5 pairs at 3.59 Å, half of the Mn2–Mn6 pairs at 3.63 Å and all of the Mn4–Mn5 pairs at 3.65 Å", "energy_meV_per_magnetic_atom": 4.3}]}, "structure": {"cell": {"a": 7.589, "b": 5.768, "c": 8.6, "beta": 90.13}, "sites": [["La", "1a", -0.0027, 0, -0.0003], ["Bi", "1a", 0.1985, 0, 0.502], ["Bi", "1a", 0.5063, 0, 0.1677], ["Bi", "1a", 0.6927, 0, 0.6623], ["Mn", "1b", 0.2694, 0.5, 0.1812], ["Mn", "1b", 0.4495, 0.5, 0.4821], ["Mn", "1b", 0.7613, 0.5, 0.9817], ["Mn", "1b", 0.9474, 0.5, 0.6824], ["Mn", "2c", 0.3573, 0.2589, 0.8337], ["Mn", "2c", 0.8572, 0.2595, 0.3335], ["O", "1a", 0.0095, 0, 0.2807], ["O", "1a", 0.2052, 0, 0.7756], ["O", "1a", 0.5122, 0, 0.8872], ["O", "1a", 0.7021, 0, 0.3877], ["O", "1b", 0.0042, 0.5, 0.2613], ["O", "1b", 0.2123, 0.5, 0.7641], ["O", "1b", 0.5057, 0.5, 0.9012], ["O", "1b", 0.7138, 0.5, 0.4037], ["O", "2c", 0.2549, 0.2525, 0.0347], ["O", "2c", 0.3588, 0.2838, 0.3325], ["O", "2c", 0.4671, 0.2526, 0.6314], ["O", "2c", 0.7487, 0.2503, 0.1308], ["O", "2c", 0.8535, 0.2851, 0.8315], ["O", "2c", 0.9692, 0.2536, 0.5332]], "relaxed_in": "r²SCAN+U (U = 1.7 eV on Mn)", "starting_structure": "a calculated one from the Materials Project"}, "ground_state": {"method": "r²SCAN+U", "program": "dft", "energy_above_hull_meV_per_atom": 0}, "notes_on_the_results": {"notes": ["By their coarse meshes of k-points, the list's energies can be several meV off.", "Spins are parallel out to 2.78 Å, and opposed in all of the Mn1–Mn2 pairs at 2.92 Å and in all of the Mn3–Mn4 pairs at 2.94 Å.", "This is the lowest state found from 48 collinear starts. The list's distances and energies, per Mn, are from rougher runs with fewer k-points, on the structure relaxed from parallel spins. With the two compared states relaxed and with the full k-points, this state lies 3.3 meV per Mn below parallel spins. The order that is lowest in the list has no final run to set against this one, so the pattern of the opposed spins is in doubt. The list leaves out further states, from −1.8 up.", "The electrons with a U may settle in several states, and this is the lowest that a search found in this cell."]}}